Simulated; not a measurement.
{"formula": "BaZrO3", "space_group": "R-3c", "property": "infrared spectrum", "method": {"name": "r²SCAN, from the harmonic vibrations at Γ and the Born charges", "program": "dft", "known_error": "In our tests of r²SCAN on 200 measured infrared and Raman lines of 41 crystals, half of the frequencies were within 1.6% and nine in ten within 7%, soft ones worst, but no intensity was compared with a measurement."}, "notes": ["By symmetry, the optical modes are A1g + 4Eg, seen in Raman spectra alone; 3A2u + 5Eu, seen in infrared spectra alone; and 2A1u + 3A2g, seen in neither.", "Only a few kinds of bond are examined in naming a mode's motion, so it may also stretch others.", "The lines are at their harmonic, transverse frequencies. Stability away from Γ wasn't calculated. Intensities are areas, averaged over directions and for a mole of the formula as it's written. A relative one has the largest as 100, and is null where symmetry forbids the line. Brackets give the direction of the field that is absorbed. Only the main shares of the kinetic energy are given.", "The remaining notes are on the crystal's structure and ground state.", "The gap in r²SCAN is typically 20 to 30% too narrow, by our tests."], "caution": "Some of these results are doubtful; see the notes after them.", "values": {"infrared_active_lines": 8, "strongest_line_cm-1": 198, "its_intensity_km_per_mol": 2196, "total_intensity_km_per_mol": 6862, "highest_polar_longitudinal_frequency_cm-1": 691, "lines": [{"frequency_cm-1": 4, "symmetry": "Eg", "relative_intensity": null, "raman_active": true, "kinetic_energy": "O 100%"}, {"frequency_cm-1": 31, "symmetry": "A1g", "relative_intensity": null, "raman_active": true, "kinetic_energy": "O 100%"}, {"frequency_cm-1": 101, "symmetry": "A2g", "relative_intensity": null, "raman_active": false, "kinetic_energy": "Ba 99%"}, {"frequency_cm-1": 101, "symmetry": "Eg", "relative_intensity": null, "raman_active": true, "kinetic_energy": "Ba 99%"}, {"frequency_cm-1": 105, "symmetry": "A2u (∥ c)", "relative_intensity": 21, "raman_active": false, "kinetic_energy": "Ba 45%, O 43%"}, {"frequency_cm-1": 106, "symmetry": "Eu (⊥ c)", "relative_intensity": 41, "raman_active": false, "kinetic_energy": "Ba 45%, O 43%"}, {"frequency_cm-1": 198, "symmetry": "A2u (∥ c)", "relative_intensity": 51, "raman_active": false, "kinetic_energy": "Zr 54%, O 41%"}, {"frequency_cm-1": 198, "symmetry": "Eu (⊥ c)", "relative_intensity": 100, "raman_active": false, "kinetic_energy": "Zr 52%, O 42%"}, {"frequency_cm-1": 200, "symmetry": "Eu (⊥ c)", "relative_intensity": 2, "raman_active": false, "kinetic_energy": "O 99%"}, {"frequency_cm-1": 202, "symmetry": "A1u", "relative_intensity": null, "raman_active": false, "kinetic_energy": "O 100%"}, {"frequency_cm-1": 303, "symmetry": "A1u", "relative_intensity": null, "raman_active": false, "kinetic_energy": "Zr 100%"}, {"frequency_cm-1": 303, "symmetry": "Eu (⊥ c)", "relative_intensity": 0, "raman_active": false, "kinetic_energy": "Zr 100%"}, {"frequency_cm-1": 367, "symmetry": "A2g", "relative_intensity": null, "raman_active": false, "kinetic_energy": "O 99%"}, {"frequency_cm-1": 368, "symmetry": "Eg", "relative_intensity": null, "raman_active": true, "kinetic_energy": "O 99%"}, {"frequency_cm-1": 494, "symmetry": "A2u (∥ c)", "relative_intensity": 33, "raman_active": false, "kinetic_energy": "O 99%", "motion": "stretches Zr–O"}, {"frequency_cm-1": 494, "symmetry": "Eu (⊥ c)", "relative_intensity": 65, "raman_active": false, "kinetic_energy": "O 99%", "motion": "stretches Zr–O"}, {"frequency_cm-1": 532, "symmetry": "Eg", "relative_intensity": null, "raman_active": true, "kinetic_energy": "O 100%", "motion": "stretches Zr–O"}, {"frequency_cm-1": 799, "symmetry": "A2g", "relative_intensity": null, "raman_active": false, "kinetic_energy": "O 100%", "motion": "stretches Zr–O"}]}, "structure": {"cell": {"a": 5.947, "c": 14.564}, "sites": [["Ba", "6a", 0, 0, 0.25], ["Zr", "6b", 0, 0, 0], ["O", "18e", 0.4921, 0, 0.25]], "relaxed_in": "r²SCAN", "starting_structure": "a calculated one from the Open Quantum Materials Database"}, "measured": ["The measured highest infrared-active phonon that isn't an LO mode is 516 cm⁻¹, at room temperature, by infrared reflectivity, on a single crystal (Gim et al., arXiv:2206.14042, 2022).", "A measured frequency includes anharmonicity, which a harmonic one leaves out, and a mode that the measurement doesn't see can lie higher."], "ground_state": {"method": "r²SCAN", "program": "dft", "energy_above_hull_meV_per_atom": 0, "magnetic_order": "none"}, "notes_on_the_results": {"notes": ["The Born charges, as means over directions and each element's atoms, are 2.71 for Ba, 6.01 for Zr and −2.91 for O. A line's dipole needn't follow from the mean Born charges, since their principal values run from −4.73 to −1.99 for O. A flat surface's strongest phonon polariton, at which the permittivity is −1, lies at 649 cm⁻¹, and most of its motion is that of lines of higher frequency than the one at 198 cm⁻¹.", "The lowest vibration at Γ, at 4 cm⁻¹, is too near zero to tell whether the crystal would distort.", "The remaining notes are on the crystal's structure and ground state.", "The crystal's structure is within 0.1 Å of space group Pm-3m."]}, "run_times": {"this_property": ["r²SCAN DFPT Γ-point phonons, permittivity and Born charges with their ground state (10 atoms, 4×4×4 k-mesh, further k-points of its own for the field's response): 14 s on 16 vCPUs (AMD EPYC)."]}}